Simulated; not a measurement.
{"formula": "RuZn3", "space_group": "I4/mmm", "property": "Bader charges", "method": {"name": "r²SCAN, with Bader's analysis of the density", "program": "our DFT code", "known_error": "In our tests on over 100 crystals, our DFT code's and VASP's mean charges of an element differed by 0.01 e in the median, and by about 0.3 e at most, in perchlorates, where our DFT code's match a calculation with all the electrons."}, "notes": ["A Bader charge is not an oxidation state: in a salt it's usually smaller, and in an alloy it also counts how the atoms share the space.", "Our own script averages the atoms' charges, and gives any maximum of the density on a bond between two like atoms of a non-metal or metalloid to those atoms.", "Electrons between the atoms, as in an electride, count as an atom's unless the density has a maximum there.", "The remaining notes are on the crystal's structure and ground state.", "r²SCAN can give a metal moments that are too large, or that the real one lacks, and can choose the wrong order."], "caution": "The crystal's structure or ground state is in some doubt; see the notes after the results.", "values": {"mean_charges_e": {"Ru": -0.52, "Zn": 0.17}, "mean_basin_volumes_Å3": {"Ru": 17.4, "Zn": 12.2}}, "structure": {"cell": {"a": 3.714, "c": 15.666}, "sites": [["Ru", "4e", 0, 0, 0.1191], ["Zn", "4c", 0, 0.5, 0], ["Zn", "4d", 0, 0.5, 0.25], ["Zn", "4e", 0, 0, 0.3713]], "relaxed_in": "r²SCAN", "starting_structure": "a measured one from the Crystallography Open Database"}, "ground_state": {"method": "r²SCAN", "program": "our DFT code", "energy_above_hull_meV_per_atom": 0, "magnetic_order": "antiferromagnetic"}, "notes_on_the_results": {"notes": ["The remaining notes are on the crystal's structure and ground state.", "Learned potentials relaxed some other structures of this formula and put them higher, and DFT didn't calculate them, so one may still be lower.", "The ground state leaves out spin–orbit coupling, which is strong on Ru, and can change or remove the moments, and with them the order and any gap."]}, "run_times": {"this_property": ["Our DFT code, r²SCAN single point with Bader charges (8 atoms, 800 k-points, spin-polarised): 63 s on 4 vCPUs (AMD EPYC)."]}}